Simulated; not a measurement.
{"material": "ZnO with Mg on 41.7% of the cation sites, stress-free", "series": ["ZnO with n Mg on cation sites, in a cell of 48 formula units, stress-free: the number n changes", "Wurtzites with 20 Mg on cation sites, in a cell of 48 formula units, stress-free: the host changes", "ZnO with 20 X on cation sites, in a cell of 48 formula units, stress-free: the element X changes"], "method": "Plane-wave PAW DFT in our DFT code, with static nuclei, in a neutral periodic cell of 48 formula units, Zn28Mg20O48. Structures were searched with the learned potential PET-MAD, which also proposed the steps, and relaxed on r²SCAN+rVV10's forces at the k-point (¼, ¼, ¼). Values in r²SCAN, PBEsol and LDA are each relaxed again in that functional, on its own lattice, and HSE06's are single points on the r²SCAN+rVV10 structures. Energies, gaps and charges are taken on four k-points that include Γ, after a search for lower electronic states, which also tries spin in the main method, and in the others if the gap is narrow. A gap is between the last filled and the first empty level there, a defect's included. The smooth cutoff is centred at 570 eV, or 510 eV in HSE06. The cell's size and c/a are free, and it keeps its hexagonal or cubic shape. The cations are in one fixed quasi-random arrangement. Coordinations are Hoppe's effective ones, with their weighted bond lengths. The layered structure is the wurtzite's own cell, relaxed with each column's mean buckling held at zero, so it needn't be a minimum. Rock salt and zinc blende have a quasi-random arrangement of their own. Two cells' levels are lined up by the mean electrostatic potential at their O atoms. There is no vibrational, surface or interface energy.", "known_errors": ["The checks against measurements give mean differences, for r²SCAN+rVV10 unless another method is named. Our marks were set beforehand. A value's is in brackets, and changes between compositions or stresses have to be within 50% of their size, with 80% going the right way.", "The lattice constant a, against AlScN and GaScN films: 0.8% off on 13 values (mark 1%); the changes are 31% off; 9 of 9 go the right way. This met our marks.", "The ratio c/a, against AlScN, AlBN, GaScN and ZnMgO films: 0.9% off on 20 values (mark 1.5%); the changes are 33% off; 12 of 12 go the right way. This met our marks.", "The HSE06 gap, against AlScN, AlBN, AlYN and ZnMgO films: 12% off on 13 values (mark 10%); the changes are 39% off; 7 of 8 go the right way. This missed our marks.", "The dopant's share past which rock salt is lower than wurtzite, against where it first appears in films: 33% off on 4 values (mark 25%). This missed our marks. It's 49% against 35 to 40% in AlScN, 37% against 58% in ZnMgO, and 19% against 30% in AlCrN.", "Other dopants weren't checked, nor the effects of vacancies or strain.", "VASP's r²SCAN+rVV10 differs by 1% on 7 energies (of 339 meV per formula unit on average).", "In undoped crystals, on 33 energies (of 350 meV per formula unit on average), the differences from the RPA are 3% for r²SCAN+rVV10, 5% for r²SCAN, 9% for PBEsol, 6% for LDA and 4% for HSE06.", "A doped cell's stress-free phases are searched twice, the second time harder. So a lower form may remain.", "Another quasi-random arrangement of the dopants changed 36 energies between phases by 5% on average, and 27 meV per formula unit at most."], "energy_over_the_wurtzite_phase_meV_per_formula_unit": {"layered hexagonal (held flat)": {"r²SCAN+rVV10": 24.2, "r²SCAN": 35.7, "PBEsol": 37.1, "LDA": 29.6, "HSE06": 49.5, "methods_agree_on_the_sign": "yes"}, "rock salt": {"r²SCAN+rVV10": -19.3, "r²SCAN": 28.9, "PBEsol": 34.4, "LDA": 8.6, "HSE06": 78.7, "methods_agree_on_the_sign": "no"}, "zinc blende": {"r²SCAN+rVV10": 31.7, "r²SCAN": 32.1, "PBEsol": 27.8, "LDA": 27.0, "HSE06": 36.5, "methods_agree_on_the_sign": "yes"}}, "lowest_of_these": {"r²SCAN+rVV10": "rock salt", "r²SCAN": "wurtzite", "PBEsol": "wurtzite", "LDA": "wurtzite", "HSE06": "wurtzite"}, "changes": {"from": "ZnO, stress-free", "the layered hexagonal (held flat) phase's energy over the wurtzite phase's, in meV per formula unit": {"r²SCAN+rVV10": -83.4, "r²SCAN": -83.1, "PBEsol": -84.6, "LDA": -94.8, "HSE06": -81.7, "methods_agree_on_the_sign": "yes"}, "the rock salt phase's energy over the wurtzite phase's, in meV per formula unit": {"r²SCAN+rVV10": -171.0, "r²SCAN": -177.0, "PBEsol": -189.8, "LDA": -208.1, "HSE06": -184.7, "methods_agree_on_the_sign": "yes"}, "the zinc blende phase's energy over the wurtzite phase's, in meV per formula unit": {"r²SCAN+rVV10": 14.3, "r²SCAN": 14.1, "PBEsol": 13.8, "LDA": 13.8, "HSE06": 13.6, "methods_agree_on_the_sign": "yes"}, "the wurtzite phase's gap, in eV": {"r²SCAN+rVV10": 1.01, "r²SCAN": 0.99, "PBEsol": 0.93, "LDA": 0.96, "HSE06": 0.94, "methods_agree_on_the_sign": "yes"}, "the wurtzite phase's last filled and first empty levels, in eV": {"HSE06": [-0.72, 0.23]}}, "phases": {"wurtzite": {"search": "PET-MAD relaxed 51 starts, of which 51 kept this phase, and r²SCAN+rVV10 refined 2.", "r²SCAN+rVV10": {"a_A": 3.243, "c_A": 5.144, "c_over_a": 1.586, "mean_u": 0.3843, "least_and_most_buckling_of_a_column_A": [0.59, 0.6], "volume_per_cation_site_A3": 23.43, "by_element": {"Zn": {"coordination": 4.0, "bond_A": 1.972, "bader_charge_e": 1.27}, "Mg": {"coordination": 4.0, "bond_A": 1.962, "bader_charge_e": 1.73}, "O": {"coordination": 4.0, "bond_A": 1.968, "bader_charge_e": -1.47}}}, "r²SCAN": {"a_A": 3.25, "c_A": 5.162}, "PBEsol": {"a_A": 3.25, "c_A": 5.167}, "LDA": {"a_A": 3.21, "c_A": 5.105}, "gap_eV": {"r²SCAN+rVV10": 2.22, "r²SCAN": 2.25, "PBEsol": 1.65, "LDA": 1.77, "HSE06": 3.51}}, "layered hexagonal (held flat)": {"r²SCAN+rVV10": {"a_A": 3.447, "c_A": 4.306, "c_over_a": 1.249, "mean_u": 0.5, "least_and_most_buckling_of_a_column_A": [0.0, 0.0], "volume_per_cation_site_A3": 22.16, "by_element": {"Zn": {"coordination": 4.7, "bond_A": 2.039, "bader_charge_e": 1.3}, "Mg": {"coordination": 4.8, "bond_A": 2.03, "bader_charge_e": 1.74}, "O": {"coordination": 4.7, "bond_A": 2.035, "bader_charge_e": -1.48}}}, "r²SCAN": {"a_A": 3.454, "c_A": 4.323}, "PBEsol": {"a_A": 3.453, "c_A": 4.334}, "LDA": {"a_A": 3.414, "c_A": 4.273}, "gap_eV": {"r²SCAN+rVV10": 2.06, "r²SCAN": 2.11, "PBEsol": 1.52, "LDA": 1.64, "HSE06": 3.31}, "last_filled_and_first_empty_levels'_shifts_from_the_wurtzite_phase_eV": {"HSE06": [0.34, 0.14]}}, "rock salt": {"search": "PET-MAD relaxed 51 starts, of which 51 kept this phase, and r²SCAN+rVV10 refined 2.", "r²SCAN+rVV10": {"a_A": 4.231, "volume_per_cation_site_A3": 18.93, "by_element": {"Zn": {"coordination": 6.0, "bond_A": 2.124, "bader_charge_e": 1.32}, "Mg": {"coordination": 6.0, "bond_A": 2.103, "bader_charge_e": 1.75}, "O": {"coordination": 6.0, "bond_A": 2.115, "bader_charge_e": -1.5}}}, "r²SCAN": {"a_A": 4.242}, "PBEsol": {"a_A": 4.244}, "LDA": {"a_A": 4.192}, "gap_eV": {"r²SCAN+rVV10": 2.56, "r²SCAN": 2.56, "PBEsol": 1.81, "LDA": 2.05, "HSE06": 3.75}, "last_filled_and_first_empty_levels'_shifts_from_the_wurtzite_phase_eV": {"HSE06": [0.46, 0.7]}}, "zinc blende": {"search": "PET-MAD relaxed 51 starts, of which 51 kept this phase, and r²SCAN+rVV10 refined 2.", "r²SCAN+rVV10": {"a_A": 4.542, "volume_per_cation_site_A3": 23.43, "by_element": {"Zn": {"coordination": 4.0, "bond_A": 1.972, "bader_charge_e": 1.26}, "Mg": {"coordination": 4.0, "bond_A": 1.96, "bader_charge_e": 1.73}, "O": {"coordination": 4.0, "bond_A": 1.967, "bader_charge_e": -1.46}}}, "r²SCAN": {"a_A": 4.554}, "PBEsol": {"a_A": 4.555}, "LDA": {"a_A": 4.499}, "gap_eV": {"r²SCAN+rVV10": 2.15, "r²SCAN": 2.19, "PBEsol": 1.59, "LDA": 1.71, "HSE06": 3.42}, "last_filled_and_first_empty_levels'_shifts_from_the_wurtzite_phase_eV": {"HSE06": [-0.01, -0.11]}}}, "r²SCAN+rVV10_structure_of_the_wurtzite_phase": {"cell_A": [[9.729, 0.0, 0.0], [0.0, 11.234, 0.0], [0.0, 0.0, 10.289]], "fractional_positions": {"Zn": "0.9997 0.9987 0.9986; 0.1694 0.2496 0.9998; 0.0001 0.0005 0.4991; 0.1645 0.2518 0.5001; 0.0000 0.1681 0.7509; 0.1691 0.4167 0.7519; 0.9989 0.6652 0.2490; 0.1653 0.9159 0.2508; 0.9993 0.4985 0.5009; 0.0009 0.6673 0.7509; 0.1666 0.9167 0.7500; 0.3335 0.1685 0.2516; 0.4996 0.4164 0.2516; 0.5019 0.2502 0.5019; 0.4979 0.7509 0.0013; 0.5014 0.9175 0.2505; 0.4987 0.9153 0.7510; 0.8320 0.2493 0.0013; 0.6662 0.9999 0.5010; 0.8334 0.2494 0.5003; 0.6667 0.1672 0.7517; 0.8330 0.4171 0.7510; 0.6640 0.4990 0.0002; 0.8329 0.9146 0.2494; 0.6695 0.5008 0.4996; 0.8326 0.7483 0.5001; 0.6658 0.6675 0.7515; 0.8345 0.9176 0.7494", "Mg": "0.0004 0.1654 0.2474; 0.1669 0.4168 0.2487; 0.0000 0.4994 0.9979; 0.1655 0.7507 0.0000; 0.1647 0.7501 0.4994; 0.3318 0.0010 0.0008; 0.4995 0.2515 0.9993; 0.3331 0.0007 0.4985; 0.3328 0.1659 0.7491; 0.5017 0.4173 0.7484; 0.3364 0.5007 0.0010; 0.3332 0.6674 0.2519; 0.3322 0.5004 0.5009; 0.5014 0.7501 0.4993; 0.3333 0.6674 0.7514; 0.6678 0.9986 0.9980; 0.6664 0.1659 0.2497; 0.8331 0.4161 0.2478; 0.8347 0.7496 0.9974; 0.6675 0.6667 0.2480", "O": "0.9994 0.9992 0.1914; 0.1662 0.2502 0.1926; 0.9999 0.1667 0.4392; 0.1670 0.4178 0.4401; 0.0004 0.0014 0.6915; 0.1670 0.2504 0.6925; 0.0003 0.1670 0.9435; 0.1687 0.4177 0.9449; 0.9999 0.4983 0.1895; 0.1670 0.7490 0.1918; 0.9996 0.6657 0.4420; 0.1671 0.9164 0.4429; 0.0010 0.4995 0.6938; 0.1674 0.7498 0.6912; 0.0006 0.6659 0.9429; 0.1674 0.9165 0.9424; 0.3329 0.0007 0.1927; 0.5008 0.2499 0.1908; 0.3333 0.1678 0.4445; 0.4998 0.4175 0.4449; 0.3332 0.0003 0.6903; 0.4995 0.2503 0.6946; 0.3351 0.1661 0.9402; 0.4991 0.4164 0.9394; 0.3332 0.5012 0.1928; 0.4998 0.7497 0.1946; 0.3329 0.6673 0.4437; 0.4993 0.9167 0.4430; 0.3351 0.5012 0.6925; 0.4993 0.7493 0.6907; 0.3316 0.6668 0.9427; 0.4988 0.9178 0.9434; 0.6673 0.0002 0.1895; 0.8332 0.2491 0.1937; 0.6667 0.1661 0.4408; 0.8338 0.4158 0.4396; 0.6662 0.0001 0.6937; 0.8330 0.2503 0.6922; 0.6652 0.1658 0.9445; 0.8328 0.4165 0.9435; 0.6666 0.4999 0.1928; 0.8331 0.7489 0.1887; 0.6663 0.6669 0.4392; 0.8330 0.9160 0.4422; 0.6676 0.5010 0.6919; 0.8334 0.7500 0.6929; 0.6661 0.6672 0.9442; 0.8332 0.9155 0.9413"}}, "run_times": ["one phase's search with PET-MAD, and its r²SCAN+rVV10 relaxations in our DFT code, 3 runs (96 atoms): 105 to 119 s each on 4 vCPUs (AMD EPYC).", "one phase's search with PET-MAD, and its r²SCAN+rVV10 relaxations in our DFT code, 3 runs (96 atoms): 92 to 160 s each on 8 vCPUs (AMD EPYC).", "one route's r²SCAN+rVV10 relaxations and elastic bands in our DFT code, with starts and steps from PET-MAD (96 atoms): 693 s on 4 vCPUs (AMD EPYC).", "r²SCAN+rVV10 single points in our DFT code, with a search for lower electronic states and Bader charges (96 atoms): 313 s on 8 vCPUs (AMD EPYC).", "the phases, bands and saddle relaxed again in r²SCAN, in our DFT code, with steps from PET-MAD (96 atoms): 393 s on 4 vCPUs (AMD EPYC).", "r²SCAN single points in our DFT code, with a search for lower electronic states (96 atoms): 132 s on 8 vCPUs (AMD EPYC).", "the phases, bands and saddle relaxed again in PBEsol, in our DFT code, with steps from PET-MAD (96 atoms): 415 s on 4 vCPUs (AMD EPYC).", "PBEsol single points in our DFT code, with a search for lower electronic states (96 atoms): 66 s on 8 vCPUs (AMD EPYC).", "the phases, bands and saddle relaxed again in LDA, in our DFT code, with steps from PET-MAD (96 atoms): 351 s on 4 vCPUs (AMD EPYC).", "LDA single points in our DFT code, with a search for lower electronic states (96 atoms): 72 s on 8 vCPUs (AMD EPYC).", "HSE06 single points in our DFT code, with a search for lower electronic states (96 atoms): 43 s on one H200."]}